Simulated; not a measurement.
{"formula": "AgSbTe", "space_group": "C2/m", "property": "Mössbauer parameters", "of": {"nucleus": "121Sb"}, "method": {"name": "r²SCAN+rVV10", "program": "dft", "known_error": "In our tests its isomer shifts missed 16 measured ones by 0.5 mm/s on average, and its quadrupole couplings missed 83 measured ones of various elements, three of them Sb's, by 10% in the median."}, "notes": ["The parameters are for atoms at rest. Velocities are for the γ ray of 37.13 keV. The coupling is eQVzz, for the ground level's tabulated quadrupole moment Q of −543 mb (Stone, IAEA, INDC(NDS)-0833, 2021).", "The isomer shift is against InSb, from the density at the nucleus by a straight line that is fitted to the measured shifts of 16 sites. In our tests that line put InSb itself at +0.47 mm/s, and not at zero. How well it ranks similar crystals hasn't been tested.", "Spin–orbit coupling is left out, which can move the gradients at and beside Sb and Te. In our tests it moved some heavy elements' by next to nothing, and Bi's in Bi₂Se₃ by over half."], "values": {"sites": {"Sb": {"isomer_shift_mm_per_s": -3.17, "quadrupole_coupling_mm_per_s": 13.23, "Vzz_1e21_V_per_m2": -30.2, "asymmetry": 0.03, "Vzz_axis": "at 12° to its shortest bond (to Ag)"}}}, "structure": {"cell": {"a": 12.589, "b": 4.11, "c": 7.917, "beta": 128.73}, "sites": [["Ag", "4i", 0.2423, 0, 0.235], ["Sb", "4i", 0.1184, 0, 0.4236], ["Te", "4i", 0.4113, 0, 0.1244]], "relaxed_in": "r²SCAN+rVV10", "starting_structure": "a calculated one from the Alexandria database"}, "ground_state": {"method": "r²SCAN+rVV10", "program": "dft", "energy_above_hull_meV_per_atom": 82, "magnetic_order": "none"}, "notes_on_the_results": {"notes": ["By Löwdin's projections, Sb's valence shell holds 1.85 s and 3.25 p electrons, of which the p orbital along the axis of Vzz holds 1.32 electrons, and the two across it 0.97 each on average. These counts move charge from anions to cations, so they compare only between sites with like neighbours, and to about 0.03 electron. In our tests such counts followed large changes of a gradient, but not always those of about 10%. In a few test crystals an s electron was worth about −19 mm/s of shift, and a p electron +1."]}, "run_times": {"this_property": ["r²SCAN+rVV10 single point with electric field gradients, 2 runs (6 atoms): 19 s (1,200 k-points) and 22 s (2,688 k-points) on 16 vCPUs.", "r²SCAN+rVV10 single point (6 atoms, 540 k-points): 15 s on 16 vCPUs (AMD EPYC).", "Together these used 15 vCPU-minutes."]}}